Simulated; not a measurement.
{"formula": "LaC2", "space_group": "I4/mmm", "property": "relaxed structure and ground state", "method": {"name": "vdW-DF2", "program": "VASP 6.6.1", "in_general": "The crystal is relaxed with density functional theory in VASP, a plane-wave PAW code, using vdW-DF2, a nonlocal van der Waals functional, with spin. DFT starts from a learned potential's guess (PET-MAD or PET-OMat) where that lies near the starting structure, and from the starting structure too where the guess goes far. A few collinear magnetic orders are tried wherever a moment survives, and the relaxation keeps the starting symmetry unless such an order lowers it. All this is at 0 K, for perfectly ordered crystals, without zero-point energy, spin–orbit coupling or a Hubbard U. VASP gives the energies, forces and stresses, and our own optimiser moves the atoms and the cell, with the stress corrected for the finite cutoff."}, "structure": {"cell": {"a": 4.056, "c": 6.672}, "sites": [["La", "2a", 0, 0, 0], ["C", "4e", 0, 0, 0.4035]], "relaxed_in": "vdW-DF2", "starting_structure": "a measured one from the Crystallography Open Database", "before_relaxation": {"space_group": "I4/mmm", "cell": {"a": 3.934, "c": 6.572}, "sites": [["La", "2a", 0, 0, 0], ["C", "4e", 0, 0, 0.403]]}}, "values": {"volume_Å3_per_atom": 18.29, "density_g_per_cm3": 4.93, "formation_energy_eV_per_atom": -0.41, "band_gap_eV": 0.0, "magnetic_order": "none"}, "measured": ["Measured at an unlisted temperature: a = 3.934 Å and c = 6.572 Å (Atoji et al., Journal of the American Chemical Society 80, 1804, 1958; COD 4124622). The relaxed volume is 7.9% larger. In the measured cell, the relaxed fractional coordinates put every atom within 0.01 Å of its measured place."], "notes_on_the_results": {"notes": ["Relaxed LaC₂: space group I4/mmm, 3 atoms in the primitive cell, 18.29 Å³ per atom, 4.93 g/cm³", "Neighbours: La has 10 C (2 at 2.69 and 8 at 2.94 Å). C has 1 C at 1.29 Å and 5 La (1 at 2.69 and 4 at 2.94 Å).", "Formation energy: −0.410 eV per atom, from double hcp La (space group P6_3/mmc) and graphite (space group P6_3/mmc).", "Magnetism: no moments. No lower state came from starting with parallel spins.", "Band gap (vdW-DF2): none, so it is a metal. The density of states at the Fermi level, averaged over about 0.1 eV, is 0.40 per eV per atom."]}, "run_times": {"this_calculation": ["VASP, vdW-DF2 single point, 3 runs (3 atoms, light settings): from 18 s (432 k-points) to 23 s (432 k-points, spin-polarised) on 16 vCPUs (AMD EPYC), summing to 61 s.", "The learned potential PET-OMat, finite-difference Hessian to precondition DFT's relaxation, 2 runs (3 atoms): 9 s each on 4 vCPUs (Intel Xeon).", "VASP, vdW-DF2 relaxation, 2 runs (3 atoms): 72 s (300 k-points, 5 steps) and 74 s (2,025 k-points, 3 steps) on 16 vCPUs (AMD EPYC).", "VASP, vdW-DF2 single point with band energies (3 atoms, 800 k-points, bands at 196 k-points): 45 s on 16 vCPUs (AMD EPYC).", "Together these used 68 vCPU-minutes."]}}